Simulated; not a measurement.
{"formula": "TlClO3", "space_group": "R3m", "property": "Raman spectrum", "method": {"name": "harmonic modes at Γ, from force constants, Born charges and Raman tensors by perturbation theory in r²SCAN, with Placzek's formula for a powder's areas at 532 nm and 300 K, off resonance", "program": "The DFT code, with our own scripts for the modes, their symmetries and their areas", "known_error": "In our tests on 40 insulators, half of 110 measured Raman lines were met within 1.4%, and nine in ten within 7%; the line of largest area was the one that is measured strongest in 8 of 10 crystals (whose spectra we took from memory), and no efficiency was set against a measured one."}, "notes": ["Strongest means of largest area. Widths aren't calculated, and a narrow line may stand taller.", "Only a few kinds of bond are examined in naming a mode's motion, so it may also stretch others.", "The vibrations are calculated without spin–orbit coupling, which can shift them with such heavy atoms.", "Stability away from Γ wasn't calculated.", "The remaining notes are on the crystal's structure and ground state.", "The gap in r²SCAN is typically 20 to 30% too narrow, by our tests.", "With spin–orbit coupling a gap in r²SCAN is usually too narrow, so it needn't be nearer the real one than the gap without."], "caution": "Some of these results are doubtful; see the notes after them.", "values": {"lines_allowed_by_symmetry": 7, "strongest_line_cm-1": 929, "strongest_line_percent_of_area": 33, "strongest_line_efficiency_1e-9_per_cm_per_sr": 200, "total_efficiency_1e-9_per_cm_per_sr": 600, "lines": [{"frequency_cm-1": 56, "symmetry": "A1", "area_percent_of_strongest": 23, "kinetic_energy_and_motion": "O 41%, Cl 30%, Tl 29%; shifts ClO₃ groups"}, {"frequency_cm-1": 60, "symmetry": "E", "area_percent_of_strongest": 53, "kinetic_energy_and_motion": "O 48%, Tl 28%, Cl 24%; shifts ClO₃ groups"}, {"frequency_cm-1": 141, "symmetry": "E", "area_percent_of_strongest": 69, "kinetic_energy_and_motion": "O 88%; turns ClO₃ groups"}, {"frequency_cm-1": 467, "symmetry": "E", "area_percent_of_strongest": 31, "kinetic_energy_and_motion": "O 86%; bends ClO₃ groups"}, {"frequency_cm-1": 598, "symmetry": "A1", "area_percent_of_strongest": 12, "kinetic_energy_and_motion": "O 69%, Cl 31%; bends ClO₃ groups"}, {"frequency_cm-1": 916, "symmetry": "E", "area_percent_of_strongest": 17, "kinetic_energy_and_motion": "O 61%, Cl 39%; stretches Cl–O antisymmetrically"}, {"frequency_cm-1": 929, "symmetry": "A1", "area_percent_of_strongest": 100, "kinetic_energy_and_motion": "O 73%, Cl 27%; stretches Cl–O symmetrically"}], "optical_modes_by_where_symmetry_allows_them": {"Raman and infrared": "3A1 + 4E", "neither Raman nor infrared": "A2"}, "mean_electronic_permittivity": 3.23}, "structure": {"cell": {"a": 6.049, "c": 8.096}, "sites": [["Tl", "3a", 0, 0, 0], ["Cl", "3a", 0, 0, 0.4765], ["O", "9b", 0.1321, 0.8679, 0.4059]], "relaxed_in": "r²SCAN", "starting_structure": "a calculated one from the Materials Project"}, "ground_state": {"method": "r²SCAN", "program": "dft", "energy_above_hull_meV_per_atom": 174, "magnetic_order": "none"}, "notes_on_the_results": {"notes": ["The line at 141 cm⁻¹ is 69% as strong as the strongest, so the calculation's error could make them change places.", "In the vibration at 929 cm⁻¹, with the largest move of an atom taken as 0.1 Å, the first-order changes of length include +0.13 Å for Cl–O (1.50 Å long).", "Polar modes are given at their transverse frequencies, with only the Raman area that is scattered within about 15 cm⁻¹ of those. Their longitudinal and oblique waves scatter at other frequencies, up to 994 cm⁻¹, and are left out of the lines, the total and the shares."]}, "run_times": {"this_property": ["r²SCAN DFPT Γ-point phonons, permittivity and Born charges with their ground state (5 atoms, 108 k-points, further k-points of its own for the field's response): 36 s on 4 vCPUs (Intel Xeon).", "r²SCAN DFPT Raman tensors and χ⁽²⁾ with their ground state (5 atoms, 4×4×4 k-mesh, 5×5×5 k-mesh for the density and further k-points of its own for the field's response): 23 s on 16 vCPUs (Intel Xeon).", "Together these used 8.5 vCPU-minutes."]}}